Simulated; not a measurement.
{"formula": "Ta2PtAl", "space_group": "Immm", "property": "orbital make-up of the electronic states", "method": {"name": "r²SCAN, with Löwdin's projections of the states", "program": "our DFT code", "known_error": "In our tests on 61 crystals, our DFT code and VASP agreed within 0.05 eV on a centre and 1 point on a share nine times in ten, but another choice of orbitals often changes a share by 10 to 60% of itself, and typically moves a centre by 0.1 eV, or by 0.3 for an early metal's d and 0.7 for a metal's p."}, "notes": ["Our DFT code projects the states on free atoms' orbitals, made orthogonal by Löwdin's method, and our own script averages over energy, so counts and shares are approximate.", "A shell's centre is the mean energy of the middle 80% of its filled states, over all its element's atoms, and its marks are the means around their 10% and 90% points. Its count includes its share of the bonds, so a formally empty shell has one too.", "Energies are from the Fermi level, and states are counted down to −12 eV, or −17 for Ta 5d and Al 3p. A shell may have gaps between its marks, so its centre is a mean and needn't be a level. Weight in a distant band can pull a mark far out, and the centre too.", "Densities of states are of both spins, and are converged to about 5%, except beside narrow peaks and in dips. Those at the Fermi level are averaged over about 0.1 eV, so beside a steep edge they take in its tail.", "The rest of the states lies in shells that aren't named, such as most elements' outer s, or in no orbital, as between the atoms. Most metals' empty p shells aren't projected on, so their neighbours' counts and shares take in part of that weight.", "These states are calculated without spin–orbit coupling, which would split Pt 5d and Ta 5d."], "values": {"filled_shells": {"Ta 5d": {"electrons_per_atom": 4.1, "centre_eV": -2.4, "lower_mark_eV": -5.5, "upper_mark_eV": -0.5}, "Pt 5d": {"electrons_per_atom": 8.8, "centre_eV": -4.21, "lower_mark_eV": -5.6, "upper_mark_eV": -1.9}, "Al 3p": {"electrons_per_atom": 2.3, "centre_eV": -3.66, "lower_mark_eV": -7.0, "upper_mark_eV": -0.8}}, "states_at_the_fermi_level_per_eV_per_atom": 0.56, "mean_states_per_eV_per_atom_in_ranges_from_the_fermi_level": {"−1.5 to 0 eV": 0.72, "−0.3 to 0 eV": 0.52, "0 to 0.3 eV": 0.5, "0 to 1.5 eV": 0.39}, "shares_at_the_fermi_level_percent": {"Ta 5d": 60, "Pt 5d": 11, "Al 3p": 11, "the rest": 17}, "states_at_the_fermi_level_per_eV_per_atom_of_its_element": {"Ta 5d": 0.67, "Pt 5d": 0.25, "Al 3p": 0.25}}, "structure": {"cell": {"a": 3.448, "b": 4.196, "c": 8.941}, "sites": [["Ta", "4i", 0, 0, 0.2469], ["Pt", "2b", 0, 0.5, 0.5], ["Al", "2d", 0.5, 0, 0.5]], "relaxed_in": "r²SCAN", "starting_structure": "a calculated one from the Alexandria database"}, "ground_state": {"method": "r²SCAN", "program": "our DFT code", "energy_above_hull_meV_per_atom": 86, "magnetic_order": "none"}, "notes_on_the_results": {"notes": ["Within 1.5 eV of the Fermi level the density of states, per eV and atom and averaged over about 0.1 eV, is highest (0.90) at −0.55 eV. Within 1.5 eV of the Fermi level it is lowest (0.27) at +1.35 eV."]}, "run_times": {"this_property": ["Our DFT code, r²SCAN single point with density of states (4 atoms, 11×11×11 k-mesh, 20×20×20 k-mesh for the density of states): 14 s on 16 vCPUs (AMD EPYC)."]}}